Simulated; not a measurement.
{"material": "R-3m Pt₂Te₃(0001) on Fm-3m Co₂FeAl(111)", "family": "joints between two conductors", "design": {"substrate": "Co2FeAl", "film": "Pt2Te3", "fit": 1}, "method": "One abrupt interface between two stoichiometric slabs in vacuum, at 0 K, with the film strained to the substrate. Indices are on the axes of each space group's standard setting. Each crystal was relaxed beforehand in r²SCAN+rVV10 in VASP. The learned potential PET-MAD ranked its faces and endings, and with D3 chose the arrangement, and but for magnetic metals and some other magnets set the film's thinning and inner displacements and each slab's far face, which DFT holds as they are. r²SCAN+rVV10 in our DFT code (PAW, 480 eV, dipole correction) relaxed up to 6 Å on each side of the interface, and the same atoms of each slab alone, for up to three pairs of endings. The values are those of the pair with the highest work of separation less the cost of its two cuts, which is the potential's less what the bare slabs gain in DFT.", "check_against_measurements": {"summary": "The works were compared with published values for 30 pairs. The 6 pairs of solid elements, whose values rest on estimated surface energies, were 0.27 J/m² off (root mean square), but the 24 of a metal on a carbide, nitride or boride, mostly measured as liquid drops and then raised by 28% (the median by which the solid metals' calculated surface energies exceed their liquids' measured surface tensions), were 1.3 J/m² too high on average, and their differences hardly beat predicting none (1.15 against 1.26 J/m²). The work functions of 41 faces, nearly all of elements, were 0.31 eV off, and 0.11 eV too low on average. Works between other compounds, and the distance, are unchecked. About a fifth of the library was added after this comparison: most of its magnets, ordered alloys and semimetals, every crystal of over 24 atoms, and those with Pr, Nd or a noble gas.", "properties": {"work of separation": {"bar": "missed, with an error in a change of 1.18 J/m², against a bar of 0.45 and 1.44 for predicting no change", "least_change_taken_as_resolved": "1.45 J/m²"}, "contact potential": {"bar": "missed, with an error in a change of 0.41 eV, against a bar of 0.30 and 0.82 for predicting no change", "least_change_taken_as_resolved": "0.45 eV"}}}, "warnings": ["Nothing tests how far the two crystals would react in time, or whether this interface could be grown. Other faces, endings or oxygen contents can give very different values."], "substrate": {"formula": "Co2FeAl", "space_group": "Fm-3m", "lattice_lengths_A": [5.644, 5.644, 5.644], "face": "(111)", "cells_in_the_ending": 1, "outer_planes_before_relaxing": "Co, Fe at 0.8 Å, Co at 1.6 Å, Al at 2.4 Å", "on_the_relaxed_bare_face": "each element's outermost atom lies at a depth of 0.0 Å for Co, 0.8 Å for Fe and 2.4 Å for Al", "bare_work_function_eV": 4.06}, "film": {"formula": "Pt2Te3", "space_group": "R-3m", "lattice_lengths_A": [4.014, 4.014, 51.778], "face": "(0001)", "cells_in_the_ending": 1, "outer_planes_before_relaxing": "Te, Pt at 1.4 Å, Te at 2.7 Å", "on_the_relaxed_bare_face": "each element's outermost atom lies at a depth of 0.0 Å for Te and 1.4 Å for Pt", "note": "The lattice lengths are the unstrained crystal's, and the bare levels the strained film's.", "bare_work_function_eV": 4.67}, "fit": "1 cell of Pt₂Te₃(0001) on 1 of Co₂FeAl(111), with [2-1-10] along [10-1], in 13.8 Å² and 26 atoms; the film is strained by −0.6% and −0.6% in the plane and +1.1% along its normal", "values": {"work_of_separation_J_per_m2": 2.58, "shortest_distance_across_A": 2.56, "contact_potential_eV": 0.61}, "standard_errors": {}, "definitions": {"work_of_separation_J_per_m2": "The energy to part the interface into two relaxed slabs, with the film still strained.", "shortest_distance_across_A": "The shortest distance between an atom of the substrate and one of the film.", "contact_potential_eV": "The film's work function less the substrate's, on the bare faces that join."}, "search": ["the learned potential PET-MAD, with D3's dispersion, relaxed 48 placings of 3 pairs of endings, and has a work of separation of 2.58 J/m² for this one", "Co₂FeAl ends, before relaxing and in one cell of its face, in Co, Fe at 0.8 Å, Co at 1.6 Å, Al at 2.4 Å", "Pt₂Te₃ ends, before relaxing and in one cell of its face, in Te, Pt at 1.4 Å, Te at 2.7 Å", "the potential has no spin, and was given Ni in place of Co and Cr in place of Fe", "in the search, ferromagnetic Co₂FeAl kept its bulk's structure throughout"], "other_endings": ["in the same DFT with Co₂FeAl ending in Fe, Co at 0.8 Å, Al at 1.6 Å, Co at 2.4 Å, which ranks 1.05 J/m² behind: contact potential +0.39 eV and work of separation 1.74 J/m², with a bare work function of 4.28 eV for Co₂FeAl and Te–Fe nearest across (its joined cell's furthest atom, of Te, moved 0.08 Å)", "in the same DFT with Co₂FeAl ending in Al, Co at 0.8 Å, Fe at 1.6 Å, Co at 2.4 Å, which ranks 1.64 J/m² behind: contact potential +0.21 eV and work of separation 0.98 J/m², with a bare work function of 4.46 eV for Co₂FeAl and Te–Al nearest across (its joined cell's furthest atom, of Co, moved 0.08 Å)"], "bonding": "shortest distance across 2.56 Å (Te–Co, the film's atom first); contacts within 1.17 times their covalent radii and 0.7 Å of both atoms' shortest: Te–Co 29.0 per nm² at 2.56–2.70 Å, Pt–Co 7.3 per nm² at 2.77 Å, Te–Fe 21.8 per nm² at 3.04 Å", "structure": {"cell_A": [[3.991, 0.0, 0.0], [-1.995, 3.456, 0.0], [0.0, 0.0, 43.2]], "symbols": "Al Co Fe Co Al Co Fe Co Al Co Fe Co Al Co Fe Co Te Pt Te Te Pt Pt Te Te Pt Te", "substrate_atoms": 16, "positions_from_the_learned_potential_A": [[2.0, 1.15, 7.4], [0.0, 2.3, 8.21], [0.0, 0.0, 9.03], [2.0, 1.15, 9.84], [0.0, 2.3, 10.66], [0.0, 0.0, 11.47], [2.0, 1.15, 12.29], [0.0, 2.3, 13.1], [0.0, 0.0, 13.92], [2.0, 1.15, 14.73], [-0.0, 2.3, 15.55], [0.0, 0.0, 16.36], [2.0, 1.15, 17.18], [-0.0, 2.3, 17.99], [0.0, 0.0, 18.8], [2.0, 1.15, 19.62], [0.0, 2.31, 35.8], [0.01, 0.01, 34.39], [2.0, 1.16, 33.0], [0.01, 2.32, 30.29], [0.01, 0.02, 29.07], [2.0, 1.17, 27.6], [0.0, 2.32, 26.37], [-0.0, 0.02, 23.78], [1.99, 1.17, 22.48], [-0.0, 2.31, 20.76]], "relaxed_positions_A": [[2.0, 1.15, 7.4], [0.0, 2.3, 8.21], [0.0, 0.0, 9.03], [2.0, 1.15, 9.84], [0.0, 2.3, 10.66], [0.0, 0.0, 11.47], [2.0, 1.15, 12.29], [0.0, 2.3, 13.1], [0.0, 0.0, 13.92], [2.0, 1.15, 14.74], [0.0, 2.3, 15.55], [0.0, -0.0, 16.37], [2.0, 1.15, 17.17], [0.0, 2.3, 18.04], [0.0, -0.0, 18.76], [2.0, 1.15, 19.62], [-0.01, 2.31, 35.79], [-0.01, 0.01, 34.38], [1.98, 1.16, 33.0], [-0.01, 2.32, 30.29], [-0.01, 0.02, 29.07], [1.98, 1.17, 27.59], [-0.01, 2.32, 26.37], [-0.01, 0.02, 23.74], [1.99, 1.16, 22.39], [0.0, 2.31, 20.74]], "largest_force_eV_per_A": 0.069}, "run_times": ["structure search with the learned potential PET-MAD and D3 (26 atoms): 77 s on 16 vCPUs (AMD EPYC).", "r²SCAN+rVV10 relaxation of a slab in our DFT code, 7 runs (10 to 26 atoms): 41 to 718 s each on 16 vCPUs (AMD EPYC, Intel Xeon).", "r²SCAN+rVV10 single point of a slab in our DFT code, 7 runs (10 to 26 atoms): 21 to 630 s each on 16 vCPUs (AMD EPYC, Intel Xeon)."]}